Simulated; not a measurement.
{"material": "monolayer α-In₂Se₃ (tetrahedral In down) on NbSe₂", "family": "contacts to monolayer semiconductors", "design": {"channel": "tetra-down-In2Se3", "contact": "NbSe2", "face": null}, "system": "monolayer α-In₂Se₃ (tetrahedral In down) on NbSe₂", "channel": "α-In₂Se₃ (tetrahedral In down)", "contact": "NbSe₂", "contact_structure": "2H", "contact_face": "(0001)", "method": "One unstrained sheet on a slab of the contact, relaxed in r²SCAN+rVV10 by our DFT code, with 0.1 eV of Gaussian smearing, from a structure that the learned potential PET-MAD had chosen and relaxed. The free sheet's HSE06 band edges, with spin–orbit shifts from r²SCAN in VASP, are placed by the electrostatic potential at the sheet's innermost atoms. The values are the cells' weighted mean.", "check_against_measurements": {"summary": "Against published spectra of 18 monolayers on clean conductors (such as those of Bruix et al.), hole barriers were 0.20 eV off (root mean square, and 0.64 at worst), and the change from one channel to another 0.13 eV off, while three monolayer transistors' electron barriers (Xing et al. and Liu et al.) were 0.16 to 0.63 eV under the calculated ones. The change from one contact to another is much less sure: in those spectra it was 0.23 eV off, no better than predicting no change (0.20), and in devices, mostly of thicker flakes that were calculated as one sheet, it was 0.34 eV off against 0.42, a gain that rests on one laboratory's series, with only 5 of 14 large calculated changes measured at half their size or more. One more measured contact gave no result, as its relaxation didn't settle. A later comparison, with one spectrum each of MoSSe, WSSe, PtTe₂, phosphorene, arsenene and PbI₂ (such as that of Sakano et al.), was worse: their hole barriers were 0.38 eV off (0.73 for phosphorene), and a change of channel 0.41 eV, against 0.73 for predicting none. Beyond those, only the dichalcogenides of Mo and W, PtSe₂, InSe and GaSe were compared. The other properties, the metallic compounds and most of the other contacts weren't.", "properties": {"electron barrier": {"bar": "missed, with an error of 0.23 eV in a change of contact in spectra, against 0.20 for predicting no change, though it met the bar in devices and, over all the spectra, for a change of channel", "least_change_taken_as_resolved": "0.45 eV"}, "hole barrier": {"bar": "missed, with an error of 0.23 eV in a change of contact in spectra, against 0.20 for predicting no change, though it met the bar in devices and, over all the spectra, for a change of channel", "least_change_taken_as_resolved": "0.45 eV"}}, "failed": {"a barrier's change between two contacts, against spectra": "an error in a change of 0.23 eV, against a bar of 0.40 and 0.20 for predicting no change, though it beat that against devices"}}, "limits": "This is an ideal, clean and static contact to an undoped sheet, unlike a metal that is evaporated straight onto one. The free sheet's edges are moved rigidly, which leaves out the contact's screening of the gap and the mixing of their states. Barriers read from transistors can be far lower. Only pure Fe, Co and Ni have spin, and no charge density wave is looked for, though a contact's free top layer can relax into one. The sheet can shift one thin slab's work function by up to about 0.3 eV.", "notes": ["its edges are moved with the potential at its middle, so once carriers enter a band that lies on one side, the barriers can be off by about 0.3 eV"], "definitions": "The electron barrier is the sheet's conduction edge less the Fermi level, and the hole barrier the Fermi level less its valence edge. The spacing is between the two facing planes of atoms. The work of separation parts the two without letting either relax.", "free_sheet": {"structure": "α", "lattice_A": [4.028, 4.028], "ionisation_energy_eV": 5.498, "electron_affinity_eV": 3.96}, "values": {"electron_barrier_eV": 1.312, "hole_barrier_eV": 0.226, "work_function_of_slab_underside_eV": 5.785, "vacuum_level_change_on_adding_sheet_eV": 0.856, "rigid_work_of_separation_J_per_m2": 0.252, "spacing_between_outer_planes_A": 3.399}, "cells": [{"contact_thickness": "2 layers", "contact_strains": [0.0064, 0.0064], "area_A2": 42.15, "weight": 0.838, "values": {"electron_barrier_eV": 1.316, "hole_barrier_eV": 0.221, "work_function_of_slab_underside_eV": 5.803, "vacuum_level_change_on_adding_sheet_eV": 0.842, "rigid_work_of_separation_J_per_m2": 0.25, "spacing_between_outer_planes_A": 3.403}, "largest_force_eV_per_A": 0.034, "structure_from_learned_potential": {"cell_A": [[0.0, 6.976, 0.0], [-6.042, -3.488, 0.0], [0.0, 0.0, 33.726]], "symbols": ["Se", "In", "Se", "In", "Se", "Se", "In", "Se", "In", "Se", "Se", "In", "Se", "In", "Se", "Se", "Se", "Se", "Se", "Nb", "Nb", "Nb", "Nb", "Se", "Se", "Se", "Se", "Se", "Se", "Se", "Se", "Nb", "Nb", "Nb", "Nb", "Se", "Se", "Se", "Se"], "positions_A": [[-4.79, -0.247, 19.985], [-4.8, 2.082, 21.206], [-4.797, 2.089, 23.725], [-2.788, 0.923, 25.413], [-4.801, -0.242, 26.725], [-0.793, -0.248, 20.007], [-0.778, 2.09, 21.207], [-0.771, 2.092, 23.726], [1.241, 0.92, 25.414], [-0.771, -0.242, 26.721], [-2.789, 3.26, 19.984], [-2.798, 5.569, 21.238], [-2.788, 5.575, 23.752], [-0.771, 4.406, 25.414], [-2.786, 3.244, 26.726], [-0.008, 3.496, 16.651], [-3.012, 1.734, 16.662], [0.028, 0.008, 16.625], [-3.011, -1.738, 16.672], [-1.009, 1.756, 14.989], [-4.02, -0.006, 15.007], [-1.015, 5.232, 14.991], [-3.991, 3.494, 14.992], [0.005, 3.494, 13.342], [-3.019, 1.737, 13.34], [0.014, 0.004, 13.348], [-3.018, -1.735, 13.334], [-5.035, -1.744, 10.308], [-2.014, 0.0, 10.308], [-5.035, 1.744, 10.308], [-2.014, 3.488, 10.308], [-1.007, 1.744, 8.662], [-4.028, 0.0, 8.662], [-1.007, 5.232, 8.662], [-4.028, 3.488, 8.662], [-5.035, -1.744, 7.0], [-2.014, 0.0, 7.0], [-5.035, 1.744, 7.0], [-2.014, 3.488, 7.0]]}, "structure_after_dft": {"cell_A": [[0.0, 6.976, 0.0], [-6.042, -3.488, 0.0], [0.0, 0.0, 33.726]], "symbols": ["Se", "In", "Se", "In", "Se", "Se", "In", "Se", "In", "Se", "Se", "In", "Se", "In", "Se", "Se", "Se", "Se", "Se", "Nb", "Nb", "Nb", "Nb", "Se", "Se", "Se", "Se", "Se", "Se", "Se", "Se", "Nb", "Nb", "Nb", "Nb", "Se", "Se", "Se", "Se"], "positions_A": [[-4.782, -0.249, 20.025], [-4.793, 2.083, 21.248], [-4.799, 2.084, 23.764], [-2.788, 0.923, 25.448], [-4.802, -0.24, 26.766], [-0.782, -0.25, 20.031], [-0.77, 2.085, 21.248], [-0.772, 2.085, 23.764], [1.24, 0.92, 25.45], [-0.773, -0.241, 26.764], [-2.781, 3.257, 20.014], [-2.782, 5.567, 21.276], [-2.788, 5.569, 23.786], [-0.773, 4.407, 25.449], [-2.787, 3.244, 26.768], [0.004, 3.496, 16.637], [-3.028, 1.725, 16.641], [0.014, 0.008, 16.553], [-3.025, -1.724, 16.649], [-1.045, 1.816, 14.958], [-4.032, 0.0, 14.962], [-1.047, 5.172, 14.958], [-3.941, 3.494, 14.962], [0.014, 3.494, 13.294], [-3.03, 1.731, 13.299], [0.006, 0.005, 13.365], [-3.029, -1.726, 13.296], [-5.035, -1.744, 10.294], [-2.014, 0.0, 10.294], [-5.035, 1.744, 10.294], [-2.014, 3.488, 10.294], [-1.007, 1.744, 8.647], [-4.028, 0.0, 8.647], [-1.007, 5.232, 8.647], [-4.028, 3.488, 8.647], [-5.035, -1.744, 6.982], [-2.014, 0.0, 6.982], [-5.035, 1.744, 6.982], [-2.014, 3.488, 6.982]]}}, {"contact_thickness": "2 layers", "contact_strains": [-0.0331, -0.0331], "area_A2": 126.45, "weight": 0.162, "values": {"electron_barrier_eV": 1.286, "hole_barrier_eV": 0.252, "work_function_of_slab_underside_eV": 5.691, "vacuum_level_change_on_adding_sheet_eV": 0.928, "rigid_work_of_separation_J_per_m2": 0.265, "spacing_between_outer_planes_A": 3.378}, "largest_force_eV_per_A": 0.033, "structure_from_learned_potential": {"cell_A": [[12.083, 0.0, 0.0], [-6.042, 10.465, 0.0], [0.0, 0.0, 34.03]], "symbols": ["Se", "In", "Se", "In", "Se", "Se", "In", "Se", "In", "Se", "Se", "In", "Se", "In", "Se", "Se", "In", "Se", "In", "Se", "Se", "In", "Se", "In", "Se", "Se", "In", "Se", "In", "Se", "Se", "In", "Se", "In", "Se", "Se", "In", "Se", "In", "Se", "Se", "In", "Se", "In", "Se", "Se", "Se", "Se", "Se", "Se", "Se", "Se", "Se", "Se", "Se", "Se", "Se", "Se", "Nb", "Nb", "Nb", "Nb", "Nb", "Nb", "Nb", "Nb", "Nb", "Nb", "Nb", "Nb", "Nb", "Se", "Se", "Se", "Se", "Se", "Se", "Se", "Se", "Se", "Se", "Se", "Se", "Se", "Se", "Se", "Se", "Se", "Se", "Se", "Se", "Se", "Se", "Se", "Se", "Se", "Se", "Nb", "Nb", "Nb", "Nb", "Nb", "Nb", "Nb", "Nb", "Nb", "Nb", "Nb", "Nb", "Nb", "Se", "Se", "Se", "Se", "Se", "Se", "Se", "Se", "Se", "Se", "Se", "Se", "Se"], "positions_A": [[6.115, 10.246, 20.306], [6.121, 12.583, 21.507], [6.125, 12.59, 24.026], [8.136, 11.419, 25.707], [6.124, 10.257, 27.021], [4.114, 13.771, 20.291], [4.099, 16.086, 21.521], [4.111, 16.084, 24.038], [6.127, 14.909, 25.716], [4.113, 13.745, 27.022], [2.078, 17.227, 20.286], [2.091, 19.551, 21.517], [2.1, 19.561, 24.034], [4.109, 18.396, 25.726], [2.091, 17.23, 27.026], [10.15, 10.245, 20.285], [10.153, 12.576, 21.505], [10.155, 12.585, 24.023], [12.165, 11.421, 25.708], [10.152, 10.261, 27.024], [8.144, 13.74, 20.283], [8.113, 16.064, 21.514], [8.13, 16.076, 24.032], [10.152, 14.91, 25.702], [8.144, 13.744, 27.019], [6.111, 17.241, 20.28], [6.118, 19.561, 21.519], [6.124, 19.562, 24.036], [8.137, 18.402, 25.718], [6.127, 17.234, 27.03], [14.16, 10.281, 20.292], [14.172, 12.609, 21.508], [14.182, 12.596, 24.026], [16.196, 11.422, 25.708], [14.181, 10.265, 27.022], [12.156, 13.756, 20.27], [12.138, 16.075, 21.507], [12.162, 16.079, 24.024], [14.182, 14.907, 25.71], [12.165, 13.747, 27.017], [10.116, 17.232, 20.285], [10.124, 19.56, 21.512], [10.146, 19.564, 24.029], [12.164, 18.397, 25.71], [10.152, 17.233, 27.02], [-0.013, 0.006, 16.874], [3.223, 0.813, 16.941], [0.902, 3.205, 16.93], [-1.407, 5.62, 16.966], [-3.731, 8.071, 16.938], [6.505, 1.594, 16.962], [4.174, 4.025, 16.971], [1.867, 6.438, 16.961], [-0.466, 8.857, 16.967], [9.754, 2.38, 16.917], [7.434, 4.823, 16.969], [5.127, 7.264, 16.93], [2.809, 9.649, 16.911], [1.396, 1.35, 15.193], [4.645, 2.147, 15.253], [2.32, 4.557, 15.247], [-0.005, 6.97, 15.264], [-2.318, 9.395, 15.239], [7.886, 2.949, 15.24], [5.576, 5.358, 15.251], [3.253, 7.762, 15.218], [0.923, 10.188, 15.237], [-0.947, 3.759, 15.224], [-3.259, 6.17, 15.251], [6.513, 8.579, 15.192], [10.211, 0.53, 15.17], [0.001, -0.003, 13.489], [3.267, 0.804, 13.527], [0.919, 3.235, 13.521], [-1.404, 5.646, 13.543], [-3.702, 8.043, 13.525], [6.496, 1.606, 13.542], [4.177, 4.021, 13.55], [1.84, 6.427, 13.541], [-0.466, 8.841, 13.543], [9.738, 2.43, 13.512], [7.428, 4.832, 13.546], [5.107, 7.224, 13.52], [2.766, 9.638, 13.508], [-0.465, 1.878, 10.412], [2.788, 2.683, 10.412], [0.465, 5.098, 10.412], [-1.859, 7.513, 10.412], [-4.183, 9.928, 10.412], [6.042, 3.488, 10.412], [3.718, 5.903, 10.412], [1.394, 8.318, 10.412], [5.112, 0.268, 10.412], [9.295, 4.293, 10.412], [6.971, 6.708, 10.412], [4.648, 9.123, 10.412], [8.366, 1.073, 10.412], [1.394, 1.342, 8.715], [4.648, 2.147, 8.715], [2.324, 4.562, 8.715], [0.0, 6.976, 8.715], [-2.324, 9.391, 8.715], [7.901, 2.952, 8.715], [5.577, 5.366, 8.715], [3.253, 7.781, 8.715], [0.93, 10.196, 8.715], [-0.93, 3.756, 8.715], [-3.253, 6.171, 8.715], [6.506, 8.586, 8.715], [10.224, 0.537, 8.715], [-0.465, 1.878, 7.0], [2.788, 2.683, 7.0], [0.465, 5.098, 7.0], [-1.859, 7.513, 7.0], [-4.183, 9.928, 7.0], [6.042, 3.488, 7.0], [3.718, 5.903, 7.0], [1.394, 8.318, 7.0], [5.112, 0.268, 7.0], [9.295, 4.293, 7.0], [6.971, 6.708, 7.0], [4.648, 9.123, 7.0], [8.366, 1.073, 7.0]]}, "structure_after_dft": {"cell_A": [[12.083, 0.0, 0.0], [-6.042, 10.465, 0.0], [0.0, 0.0, 34.03]], "symbols": ["Se", "In", "Se", "In", "Se", "Se", "In", "Se", "In", "Se", "Se", "In", "Se", "In", "Se", "Se", "In", "Se", "In", "Se", "Se", "In", "Se", "In", "Se", "Se", "In", "Se", "In", "Se", "Se", "In", "Se", "In", "Se", "Se", "In", "Se", "In", "Se", "Se", "In", "Se", "In", "Se", "Se", "Se", "Se", "Se", "Se", "Se", "Se", "Se", "Se", "Se", "Se", "Se", "Se", "Nb", "Nb", "Nb", "Nb", "Nb", "Nb", "Nb", "Nb", "Nb", "Nb", "Nb", "Nb", "Nb", "Se", "Se", "Se", "Se", "Se", "Se", "Se", "Se", "Se", "Se", "Se", "Se", "Se", "Se", "Se", "Se", "Se", "Se", "Se", "Se", "Se", "Se", "Se", "Se", "Se", "Se", "Nb", "Nb", "Nb", "Nb", "Nb", "Nb", "Nb", "Nb", "Nb", "Nb", "Nb", "Nb", "Nb", "Se", "Se", "Se", "Se", "Se", "Se", "Se", "Se", "Se", "Se", "Se", "Se", "Se"], "positions_A": [[6.124, 10.241, 20.307], [6.135, 12.579, 21.518], [6.125, 12.583, 24.029], [8.136, 11.419, 25.704], [6.12, 10.256, 27.019], [4.128, 13.756, 20.282], [4.112, 16.073, 21.522], [4.11, 16.075, 24.034], [6.124, 14.909, 25.712], [4.108, 13.746, 27.022], [2.092, 17.217, 20.276], [2.103, 19.537, 21.522], [2.098, 19.552, 24.033], [4.106, 18.395, 25.719], [2.087, 17.228, 27.024], [10.158, 10.233, 20.279], [10.167, 12.567, 21.504], [10.154, 12.577, 24.017], [12.162, 11.422, 25.701], [10.149, 10.261, 27.025], [8.152, 13.731, 20.276], [8.129, 16.058, 21.516], [8.13, 16.069, 24.028], [10.15, 14.909, 25.694], [8.142, 13.744, 27.019], [6.122, 17.231, 20.277], [6.127, 19.55, 21.526], [6.122, 19.555, 24.036], [8.134, 18.399, 25.712], [6.123, 17.233, 27.031], [14.169, 10.267, 20.286], [14.184, 12.597, 21.507], [14.179, 12.588, 24.02], [16.191, 11.422, 25.703], [14.176, 10.264, 27.022], [12.168, 13.744, 20.255], [12.152, 16.063, 21.502], [12.16, 16.07, 24.016], [14.178, 14.907, 25.7], [12.162, 13.748, 27.015], [10.13, 17.226, 20.273], [10.135, 19.55, 21.517], [10.143, 19.556, 24.028], [12.162, 18.395, 25.703], [10.15, 17.231, 27.019], [0.01, 0.04, 16.806], [3.248, 0.832, 16.932], [0.904, 3.231, 16.885], [-1.409, 5.657, 16.932], [-3.69, 8.098, 16.901], [6.493, 1.584, 16.92], [4.17, 4.027, 16.991], [1.865, 6.418, 16.959], [-0.463, 8.834, 16.939], [9.737, 2.416, 16.829], [7.429, 4.855, 16.915], [5.149, 7.272, 16.86], [2.806, 9.634, 16.846], [1.478, 1.406, 15.164], [4.652, 2.206, 15.216], [2.353, 4.56, 15.208], [0.058, 6.968, 15.218], [-2.291, 9.489, 15.203], [7.785, 2.976, 15.204], [5.493, 5.291, 15.215], [3.232, 7.672, 15.191], [0.88, 10.145, 15.204], [-0.928, 3.839, 15.191], [-3.265, 6.188, 15.213], [6.572, 8.588, 15.166], [10.199, 0.526, 15.143], [0.022, 0.032, 13.492], [3.282, 0.824, 13.463], [0.917, 3.253, 13.494], [-1.408, 5.674, 13.499], [-3.67, 8.075, 13.493], [6.488, 1.593, 13.509], [4.176, 4.022, 13.451], [1.847, 6.411, 13.468], [-0.463, 8.826, 13.494], [9.728, 2.453, 13.525], [7.423, 4.862, 13.522], [5.132, 7.244, 13.521], [2.771, 9.623, 13.507], [-0.465, 1.878, 10.445], [2.788, 2.683, 10.445], [0.465, 5.098, 10.445], [-1.859, 7.513, 10.445], [-4.183, 9.928, 10.445], [6.042, 3.488, 10.445], [3.718, 5.903, 10.445], [1.394, 8.318, 10.445], [5.112, 0.268, 10.445], [9.295, 4.293, 10.445], [6.971, 6.708, 10.445], [4.648, 9.123, 10.445], [8.366, 1.073, 10.445], [1.394, 1.342, 8.75], [4.648, 2.147, 8.75], [2.324, 4.562, 8.75], [0.0, 6.976, 8.75], [-2.324, 9.391, 8.75], [7.901, 2.952, 8.75], [5.577, 5.366, 8.75], [3.253, 7.781, 8.75], [0.93, 10.196, 8.75], [-0.93, 3.756, 8.75], [-3.253, 6.171, 8.75], [6.506, 8.586, 8.75], [10.224, 0.537, 8.75], [-0.465, 1.878, 7.041], [2.788, 2.683, 7.041], [0.465, 5.098, 7.041], [-1.859, 7.513, 7.041], [-4.183, 9.928, 7.041], [6.042, 3.488, 7.041], [3.718, 5.903, 7.041], [1.394, 8.318, 7.041], [5.112, 0.268, 7.041], [9.295, 4.293, 7.041], [6.971, 6.708, 7.041], [4.648, 9.123, 7.041], [8.366, 1.073, 7.041]]}}], "notes_on_the_results": {"notes": ["in the first cell, the contact's top layer has distorted, by up to 0.09 Å, as in a charge density wave that fits this cell or by the sheet's pull, while the slab's bottom was held flat, so the barriers and the step in the vacuum level include any change that this makes in the contact", "in the second cell, the contact's top layer has distorted, by up to 0.12 Å, as in a charge density wave that fits this cell or by the sheet's pull, while the slab's bottom was held flat, so the barriers and the step in the vacuum level include any change that this makes in the contact", "the sheet is polar, so its ionisation energy and affinity are those of the side that faces the contact; on the free sheet's far side the vacuum level differs from that side's by +1.36 eV, in r²SCAN", "in the slab's own method the sheet's valence edge lies at −0.08 eV from the Fermi level, so with 0.1 eV of smearing holes enter that band and hold the Fermi level there; the hole barrier uses HSE06's edge with its spin–orbit shift, which lies at −0.15 eV from that one"]}, "run_times": ["starting structure from the learned potential PET-MAD, 2 runs (39 to 123 atoms): 21 to 39 s each on 16 vCPUs (AMD EPYC, Intel Xeon).", "r²SCAN+rVV10 relaxation in our DFT code (39 atoms): 405 s on 16 vCPUs (Intel Xeon).", "r²SCAN+rVV10 single point in our DFT code (39 atoms): 126 s on 16 vCPUs (Intel Xeon).", "r²SCAN+rVV10 single points on the whole and its two parts in our DFT code (39 atoms): 69 s on 16 vCPUs (AMD EPYC).", "r²SCAN+rVV10 relaxation in our DFT code (123 atoms): 1,404 s on 60 vCPUs (AMD EPYC).", "r²SCAN+rVV10 single point in our DFT code (123 atoms): 220 s on 60 vCPUs (AMD EPYC).", "r²SCAN+rVV10 single points on the whole and its two parts in our DFT code (123 atoms): 326 s on 60 vCPUs (AMD EPYC)."]}